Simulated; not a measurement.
{"formula": "Li2OsO4", "space_group": "P-1", "property": "effective masses", "method": {"name": "r²SCAN without spin–orbit coupling or phonons, as the bare bands' conductivity masses, averaged over each edge's carriers at 300 K", "program": "The DFT code and BoltzTraP2 26.3.1"}, "notes": ["A carrier's mass is the harmonic mean over directions.", "The distance to the next band is the least at one k-point, among the states within 0.1 eV of the edge.", "Spin–orbit coupling on its heavy atoms can change the masses markedly.", "The moments are held in their order, which a real crystal may have lost at 300 K. Another order, even of nearly the same energy, can halve or double a heavy mass.", "The remaining notes are on the crystal's structure and ground state.", "The magnetic orders were compared without spin–orbit coupling, which is strong on Os, and can change which is lowest.", "r²SCAN can choose the wrong magnetic order, or give one to a crystal that really has none."], "caution": "Some of these results are doubtful; see the notes after them.", "structure": {"cell": {"a": 5.203, "b": 5.383, "c": 5.765, "alpha": 114.76, "beta": 90.44, "gamma": 92.41}, "sites": [["Li", "2i", 0.1969, 0.0898, 0.1764], ["Li", "2i", 0.2878, 0.8381, 0.5069], ["Os", "2i", 0.2452, 0.4749, 0.8401], ["O", "2i", 0.0814, 0.7173, 0.1987], ["O", "2i", 0.1525, 0.7626, 0.7802], ["O", "2i", 0.3448, 0.2238, 0.5341], ["O", "2i", 0.4053, 0.3257, 0.0492]], "relaxed_in": "r²SCAN", "starting_structure": "a calculated one, made by putting other elements into a structure from the Materials Project or the Crystallography Open Database and relaxing it with the learned potential PET-OMat"}, "values": {"electron_mass_mₑ": 7.5, "electron_masses_by_direction_mₑ": {"at 11° from [1−1−1]": 4.9, "at 21° from [101]": 9.8, "at 18° from b": 11}, "electron_density_of_states_mass_mₑ": 9.0, "effective_density_of_conduction_states_at_300_K_per_cm3": 6.8e+20, "distance_to_the_next_conduction_band_of_its_spin_eV": 0.08, "hole_mass_mₑ": 11, "hole_masses_by_direction_mₑ": {"at 25° from the normal to the ac plane": 5.6, "at 14° from [11−1]": 13, "at 18° from [111]": 46}, "hole_density_of_states_mass_mₑ": 12, "effective_density_of_valence_states_at_300_K_per_cm3": 1e+21, "distance_to_the_next_valence_band_of_its_spin_eV": 0.09}, "ground_state": {"method": "r²SCAN", "program": "dft", "energy_above_hull_meV_per_atom": 8, "magnetic_order": "antiferromagnetic"}, "notes_on_the_results": {"notes": ["The gap of these bands, 0.71 eV, is well under HSE06's, 1.91, so their edges may be other states than the real ones, or have other shapes.", "The magnetic cell is twice as large as the crystal's primitive cell. That folds the bands, so the next band can be the same one, brought from another wavevector.", "The remaining notes are on the crystal's structure and ground state.", "The crystal's relaxation began in space group C2/c with 14 atoms in the primitive cell, and didn't keep that symmetry.", "Without a U, the gap in r²SCAN of a compound with moments on an open d shell can be several times too narrow."], "on_the_method": {"known_error": "We have no test on magnets or on bands as narrow as its electrons' and holes', whose masses depend strongly on the functional, and whose real carriers often hop as small polarons."}}, "run_times": {"this_property": ["r²SCAN single point with band energies, 5 runs (28 atoms, 144 k-points, spin-polarised): from 34 s (bands at 2 k-points) to 3.0 min (bands at 320 k-points) on 16 vCPUs, summing to 7.4 min.", "BoltzTraP2, band interpolation and Boltzmann transport (28 atoms, 14 bands, 367 irreducible k-points): 6 s on 4 vCPUs (AMD EPYC).", "Together these used 2.0 vCPU-hours."]}}